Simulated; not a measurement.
{"formula": "Sr7Sn3O2", "space_group": "Cmmm", "property": "plasma frequency and Fermi velocity", "method": {"name": "r²SCAN", "program": "The DFT code and BoltzTraP2 26.3.1", "known_error": "In our tests on 28 metals, its plasma frequencies missed the measured ones by 13% in the median and were mostly too high, most of all in the magnets Fe and FeSn, at 1.7 and 2.6 times the measured."}, "notes": ["BoltzTraP2 interpolated the bands from 275 irreducible k-points. The sums over the Fermi surface are at 300 K, without spin–orbit coupling. The plasma frequency is Drude's, unscreened. All electrons are taken to have one mean free path λ, which isn't calculated. Correlations that make electrons heavier are left out."], "structure": {"cell": {"a": 5.206, "b": 25.895, "c": 5.052}, "sites": [["Sr", "2a", 0, 0, 0], ["Sr", "4i", 0, 0.2011, 0], ["Sr", "4i", 0, 0.3995, 0], ["Sr", "4j", 0, 0.0983, 0.5], ["Sn", "2c", 0.5, 0, 0.5], ["Sn", "4j", 0, 0.3074, 0.5], ["O", "4i", 0, 0.0994, 0]], "relaxed_in": "r²SCAN", "starting_structure": "a calculated one from the Alexandria database"}, "values": {"plasma_frequency_eV": 1.48, "rms_fermi_velocity_1e5_m_per_s": 2.59, "resistivity_times_mean_free_path_1e-16_ohm_m2": 68.3, "lowest_plasma_frequency_eV": 1.21, "highest_plasma_frequency_eV": 1.81, "resistivity_times_mean_free_path_along_best_axis_1e-16_ohm_m2": 43.7, "resistivity_times_mean_free_path_along_worst_axis_1e-16_ohm_m2": 123}, "ground_state": {"method": "r²SCAN", "program": "dft", "energy_above_hull_meV_per_atom": 99, "magnetic_order": "none"}, "notes_on_the_results": {"notes": ["The plasma frequency is 1.81 eV along a, 1.36 along b and 1.21 along c, with a root mean square of 1.48. On their own k-mesh, these sums have 0.36 states per eV and atom at the Fermi level.", "The resistivity times λ is 43.7 × 10⁻¹⁶ Ω m² along a, 77.2 along b and 123 along c, with a harmonic mean of 68.3."]}, "run_times": {"this_property": ["r²SCAN single point with band energies, 5 runs (12 atoms, 128 k-points): from 11 s (bands at 50 k-points) to 29 s (bands at 320 k-points) on 16 vCPUs (AMD EPYC), summing to 1.8 min.", "BoltzTraP2, band interpolation and Boltzmann transport, 3 runs (12 atoms): from 4 s (5 bands, 50 irreducible k-points) to 4 s (6 bands, 275 irreducible k-points) on 4 vCPUs (AMD EPYC), summing to 12 s.", "Together these used 30 vCPU-minutes."]}}